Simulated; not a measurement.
{"formula": "MoS2", "space_group": "P-3m1", "property": "electron–phonon coupling and superconductivity", "method": {"name": "An attempt at harmonic phonons and their coupling to the electrons by linear response in r²SCAN, without spin–orbit coupling", "program": "dft", "known_error": "In our tests, several metals that have been made had an imaginary phonon in PBEsol, and of the 48 that didn't, three had one in r²SCAN."}, "notes": ["The second relaxation and the linear response have no dispersion forces."], "values": {"electron_phonon_coupling_lambda": null, "superconducting_temperature_K": null}, "structure": {"cell": {"a": 3.219, "c": 5.971}, "sites": [["Mo", "1a", 0, 0, 0], ["S", "2d", "1/3", "2/3", 0.259]], "relaxed_in": "r²SCAN+rVV10", "starting_structure": "a calculated one from the Open Quantum Materials Database"}, "ground_state": {"method": "r²SCAN+rVV10", "program": "dft", "energy_above_hull_meV_per_atom": 293, "magnetic_order": "none"}, "notes_on_the_results": {"notes": ["No value is given. In r²SCAN it has an imaginary harmonic phonon, of 32.5i meV at q = (0.5, 0, 0) in the reciprocal axes of the cell that is given. The crystal may distort, or be held by its atoms' own motion, or the functional may be wrong. In that phonon, Mo has 73% of the atoms' mean square displacement and S 27%. That displacement is 73% in the plane of a and b and 27% along c. Of the mean square motion between Mo and its nearest neighbours (S), 7% is along the bonds and the rest across them. For the linear response, the crystal was first relaxed again in r²SCAN, where its volume is 5.3% larger and its cell's proportions change by 4%.", "The remaining notes are on the crystal's structure and ground state.", "The crystal lies 293 meV per atom above another structure of this formula, a measured one (COD 1531960) in space group P6_3/mmc."]}, "run_times": {"this_property": ["r²SCAN single point (3 atoms, 196 k-points): 2 s on 4 vCPUs (AMD EPYC 9R45).", "r²SCAN relaxation, 2 runs (3 atoms): 16 s (972 k-points, 7 steps) and 16 s (4,356 k-points, 5 steps) on 4 vCPUs (Intel Xeon).", "r²SCAN DFPT electron–phonon coupling with its ground state, Boltzmann resistivity and Eliashberg equations, stopped early after an imaginary phonon (3 atoms, 972 k-points, 36-point q-mesh): 68 s on 16 vCPUs (AMD EPYC).", "Together these used 20 vCPU-minutes."]}}